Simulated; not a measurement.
{"material": "amorphous SiO₂/largely crystalline HfO₂ with an oxide layer of 50% Ac and 50% Ge", "family": "dipole layers between amorphous silica and largely crystalline hafnia", "design": {"dopant": "Ge", "codopant": "Ac", "share": 50}, "added_cations_1e14_per_cm2": {"Ac": 3.63, "Ge": 3.63}, "method": "Learned potentials made this structure. NEP89 quenched the two films, and PET-MAD relaxed them, and then, with every mass set to 25 u, melted the middle of the stack at 5000 K, held it at 3200 K for 4.5 ps, cooled it to 1400 K in 9 ps and then to 100 K, and relaxed it. r²SCAN at 500 eV (PAW, Γ point, dipole correction) then relaxed it for up to 12 steps, towards 0.12 eV/Å. Atoms tagged 0 stayed where the potentials put them, and those tagged 2 moved as one body. The undoped stacks' and crystalline oxides' values were calculated beforehand in the DFT code, with the same PAW files. A threshold shift is the vacuum step of a blank, which is the same stack with a layer of HfO₂, less this stack's.", "check_against_measurements": "This method missed its check: for six elements, differences between mean shifts were 0.32 V off, where 0.25 was allowed and predicting no change gives 0.44. That supports a large change's direction, and not its size. The other quantities are unchecked. No measured shift was compared for Ac. No measured shift was compared for Ge.", "limits": "There is no silicon channel, gate metal or fixed charge, and the layer was put at the interface by hand. The potentials have no explicit long-range electrostatics. PET-MAD's energies favour large dipoles more than r²SCAN's do, so it probably exaggerates differences between layers. The slab's free faces can set its gap. The melt's height is fixed by an assumed volume for each oxide, which the added thickness mostly repeats.", "note": "This is one small glass. Its step scatters from glass to glass by 0.6 to 1.2 V, depending on the layer, so only the mean of many is a prediction. A state's shares are as the DFT code divides it among the atoms, and another division would give other shares.", "zero_of_the_shifts": "The blank only adds HfO₂ to HfO₂, which should shift nothing, yet its vacuum step lies 0.26 ± 0.05 V from that of the stack with no layer, for an unknown cause. So the zero of these shifts is unsure by about that much, and those from the blank were mostly more negative than the measured ones.", "threshold_shift_of_all_cells_V": {"mean": -0.442, "standard_error": 0.082, "cells": 124, "mean_from_the_stack_with_no_layer": -0.177}, "r2SCAN": {"vacuum_step_hafnia_less_silica_eV": -0.966, "slab_gap_eV": 4.159, "highest_filled_state_shares": {"O": 0.95, "Si": 0.0, "Hf": 0.01, "Ge": 0.02, "Ac": 0.01}, "lowest_empty_state_shares": {"O": 0.38, "Si": 0.0, "Hf": 0.62, "Ge": 0.0, "Ac": 0.0}, "threshold_shift_V": -0.05, "largest_force_left_eV_per_angstrom": 0.085, "dopants": {"Ac": {"effective_coordination_number": 5.41, "oxygen_bond_angstrom": 2.515, "share_of_its_oxygens_on_Si": 0.58, "share_of_its_oxygens_on_Hf": 0.42}, "Ge": {"effective_coordination_number": 4.08, "oxygen_bond_angstrom": 1.769, "share_of_its_oxygens_on_Si": 0.41, "share_of_its_oxygens_on_Hf": 0.47}}, "Si_O_Si_bridges": 41, "oxygens_on_one_Si": 15, "O_O_bonds": 0}, "structure_from_the_learned_potentials": {"cell_angstrom": [10.5, 10.5, 30.0], "elements": "O Si O O O Si Si Si Si O O Si O O O O Si O O O O O O Si O Si O O O O O Si O O O O Si O O Si O O Si O Si Si O O O Si Si Si Si O Si Si O Si O O O Si Si O O O O O O O O O O Hf O O O Hf Hf Hf O O O Hf O O O O Hf Hf Hf Hf O Hf Hf O O O O O Hf Hf O O O Hf Hf Hf O O O O O O O Hf O O O O O O O Hf O O Hf Hf Hf O O Hf O O O O Hf O O O O O O Hf O O O O O O O Ge Ac O Ac Ac O Ac Ge O O O Ge O Ge O", "tags": "1001110111111100000110001101011101111010101110000101000111010000011100012222111221212111111121221122212122212222111211122112121221112211221122121111111111111111111111", "positions_angstrom": [[4.367, 9.168, 12.157], [4.524, 10.298, 6.061], [1.972, 4.996, 6.607], [3.288, 10.469, 10.076], [4.774, 5.301, 10.615], [4.103, 2.767, 12.132], [3.104, 3.962, 7.177], [0.21, 4.647, 14.606], [5.806, 9.055, 11.403], [0.649, 8.279, 10.724], [9.823, 3.489, 13.942], [1.143, 8.612, 12.212], [4.002, 1.168, 12.312], [10.045, 4.004, 10.987], [4.598, 0.019, 7.699], [3.506, 0.895, 5.398], [0.924, 6.164, 7.072], [7.426, 4.479, 6.454], [9.435, 8.549, 8.771], [4.432, 1.738, 17.443], [6.642, 10.432, 11.6], [1.912, 10.171, 7.002], [0.801, 6.593, 8.641], [9.848, 1.529, 6.405], [2.324, 7.606, 12.672], [10.201, 6.058, 17.257], [3.828, 8.836, 5.837], [9.208, 10.209, 12.333], [4.62, 3.964, 6.51], [2.22, 5.565, 11.093], [7.412, 4.729, 10.945], [10.306, 7.458, 9.604], [3.237, 8.404, 8.355], [5.574, 2.946, 11.174], [8.058, 8.565, 14.457], [6.091, 10.15, 16.518], [3.375, 10.36, 11.697], [7.57, 10.186, 7.654], [9.884, 5.382, 15.801], [2.565, 8.672, 6.881], [0.116, 8.342, 13.418], [9.697, 3.078, 6.812], [5.997, 4.255, 10.281], [6.639, 7.895, 12.157], [7.054, 7.373, 13.66], [2.15, 1.126, 6.28], [9.974, 0.565, 7.718], [9.91, 5.659, 6.688], [6.497, 2.114, 7.041], [3.303, 4.701, 10.238], [7.138, 0.727, 6.47], [8.118, 0.546, 11.447], [8.919, 4.444, 7.16], [8.658, 4.427, 8.778], [4.135, 9.626, 8.984], [8.929, 4.885, 10.294], [5.414, 8.968, 9.814], [2.127, 5.996, 12.654], [6.092, 4.233, 8.656], [1.829, 10.112, 12.205], [2.488, 2.455, 7.176], [8.942, 10.105, 8.536], [6.124, 3.7, 7.113], [1.508, 7.546, 6.398], [8.492, 1.073, 5.626], [9.283, 6.471, 10.348], [8.693, 0.342, 9.949], [0.729, 5.581, 13.353], [3.309, 4.565, 8.642], [6.03, 0.002, 5.525], [0.724, 1.404, 5.548], [8.322, 2.035, 11.948], [3.6, 2.78, 22.784], [5.35, 3.897, 23.066], [0.103, 5.307, 22.584], [5.343, 5.268, 24.535], [10.054, 4.806, 18.446], [8.873, 2.904, 18.79], [7.084, 5.252, 20.524], [7.103, 1.314, 24.175], [7.101, 0.057, 22.593], [0.021, 9.738, 18.783], [1.849, 0.018, 24.547], [5.445, 2.771, 18.85], [7.097, 8.031, 22.776], [4.957, 1.545, 20.206], [7.103, 4.1, 18.883], [3.262, 7.096, 19.341], [1.711, 8.285, 18.72], [5.114, 8.19, 19.225], [10.424, 5.498, 20.501], [3.512, 0.264, 20.523], [3.588, 5.308, 22.584], [0.198, 0.12, 16.825], [8.854, 3.896, 23.069], [8.847, 5.27, 24.536], [1.877, 1.398, 20.08], [1.453, 8.974, 16.854], [8.855, 0.018, 24.545], [5.35, 0.018, 24.549], [5.348, 9.148, 23.076], [3.745, 5.379, 20.416], [3.597, 0.056, 22.592], [3.709, 9.807, 15.549], [0.102, 2.781, 22.786], [3.594, 6.559, 24.169], [1.851, 3.898, 23.072], [0.202, 0.328, 20.546], [0.102, 0.058, 22.588], [0.096, 8.032, 22.779], [5.354, 2.461, 24.595], [1.843, 7.711, 24.599], [0.305, 7.285, 19.729], [5.359, 4.114, 20.965], [5.558, 6.54, 20.239], [3.602, 1.311, 24.175], [10.306, 0.202, 14.826], [3.556, 9.733, 18.541], [9.066, 7.225, 17.44], [1.853, 2.46, 24.602], [5.348, 7.708, 24.597], [8.601, 10.037, 16.793], [5.923, 7.562, 14.818], [7.095, 6.561, 24.165], [8.914, 4.143, 20.855], [7.093, 5.307, 22.58], [6.984, 8.407, 16.548], [8.848, 9.149, 23.072], [0.102, 1.309, 24.176], [1.788, 4.686, 20.666], [5.203, 7.656, 17.226], [8.94, 8.317, 19.362], [7.104, 2.782, 22.782], [8.844, 7.71, 24.596], [8.529, 6.642, 20.384], [3.951, 4.175, 18.857], [1.846, 9.149, 23.072], [3.596, 8.031, 22.785], [1.868, 9.342, 20.802], [7.255, 1.786, 18.071], [1.847, 5.269, 24.546], [8.852, 2.461, 24.602], [9.362, 1.688, 20.162], [0.096, 6.562, 24.169], [1.537, 4.056, 15.315], [1.275, 6.463, 17.405], [2.553, 3.026, 13.183], [4.997, 9.296, 20.859], [2.01, 1.092, 16.868], [3.119, 3.198, 10.835], [9.09, 9.412, 20.959], [9.447, 9.518, 13.924], [0.385, 2.288, 12.202], [4.838, 3.464, 13.47], [7.335, 3.566, 13.559], [3.486, 7.522, 15.553], [7.473, 1.876, 15.219], [2.047, 3.393, 17.631], [7.378, 0.856, 16.567], [3.933, 4.22, 16.081], [10.118, 2.03, 17.482], [3.314, 5.62, 13.699], [3.335, 3.976, 14.496], [7.685, 5.939, 13.641], [3.595, 0.262, 16.959], [7.067, 8.559, 18.672]]}, "structure_after_r2SCAN": {"cell_angstrom": [10.5, 10.5, 30.0], "elements": "O Si O O O Si Si Si Si O O Si O O O O Si O O O O O O Si O Si O O O O O Si O O O O Si O O Si O O Si O Si Si O O O Si Si Si Si O Si Si O Si O O O Si Si O O O O O O O O O O Hf O O O Hf Hf Hf O O O Hf O O O O Hf Hf Hf Hf O Hf Hf O O O O O Hf Hf O O O Hf Hf Hf O O O O O O O Hf O O O O O O O Hf O O Hf Hf Hf O O Hf O O O O Hf O O O O O O Hf O O O O O O O Ge Ac O Ac Ac O Ac Ge O O O Ge O Ge O", "tags": "1001110111111100000110001101011101111010101110000101000111010000011100012222111221212111111121221122212122212222111211122112121221112211221122121111111111111111111111", "positions_angstrom": [[4.356, 9.227, 12.132], [4.524, 10.298, 6.061], [1.972, 4.996, 6.607], [3.29, 10.5, 10.049], [4.802, 5.355, 10.584], [4.08, 2.83, 12.178], [3.104, 3.962, 7.177], [0.182, 4.833, 14.515], [5.792, 9.099, 11.381], [0.618, 8.309, 10.733], [9.81, 3.623, 13.952], [1.122, 8.696, 12.206], [4.002, 1.222, 12.286], [10.07, 3.994, 10.971], [4.598, 0.019, 7.699], [3.506, 0.895, 5.398], [0.924, 6.164, 7.072], [7.426, 4.479, 6.454], [9.435, 8.549, 8.771], [4.384, 1.963, 17.34], [6.61, 10.486, 11.54], [1.912, 10.171, 7.002], [0.801, 6.593, 8.641], [9.848, 1.529, 6.405], [2.326, 7.709, 12.63], [10.181, 6.332, 17.117], [3.828, 8.836, 5.837], [9.176, 10.139, 12.228], [4.62, 3.964, 6.51], [2.244, 5.715, 10.994], [7.425, 4.738, 10.932], [10.304, 7.46, 9.611], [3.237, 8.404, 8.355], [5.557, 2.994, 11.19], [8.023, 8.695, 14.429], [6.039, 10.344, 16.451], [3.369, 10.422, 11.676], [7.57, 10.186, 7.654], [9.889, 5.685, 15.653], [2.565, 8.672, 6.881], [0.157, 8.46, 13.475], [9.697, 3.078, 6.812], [6.002, 4.275, 10.28], [6.633, 7.951, 12.132], [7.052, 7.466, 13.642], [2.15, 1.126, 6.28], [9.974, 0.565, 7.718], [9.91, 5.659, 6.688], [6.497, 2.114, 7.041], [3.321, 4.771, 10.23], [7.138, 0.727, 6.47], [8.101, 0.567, 11.407], [8.919, 4.444, 7.16], [8.658, 4.427, 8.778], [4.135, 9.626, 8.984], [8.951, 4.874, 10.295], [5.405, 8.96, 9.796], [2.127, 6.101, 12.562], [6.092, 4.233, 8.656], [1.81, 10.194, 12.165], [2.488, 2.455, 7.176], [8.942, 10.105, 8.536], [6.124, 3.7, 7.113], [1.508, 7.546, 6.398], [8.492, 1.073, 5.626], [9.29, 6.466, 10.346], [8.678, 0.386, 9.91], [0.705, 5.696, 13.21], [3.309, 4.565, 8.642], [6.03, 0.002, 5.525], [0.724, 1.404, 5.548], [8.331, 2.024, 11.971], [3.539, 3.143, 22.633], [5.289, 4.26, 22.914], [0.042, 5.67, 22.432], [5.282, 5.631, 24.383], [10.008, 5.081, 18.303], [8.804, 3.186, 18.66], [7.024, 5.569, 20.364], [7.042, 1.677, 24.024], [7.04, 0.42, 22.442], [-0.006, 10.048, 18.658], [1.788, 0.381, 24.396], [5.386, 3.066, 18.681], [7.037, 8.394, 22.625], [4.897, 1.893, 20.089], [7.043, 4.4, 18.721], [3.193, 7.414, 19.258], [1.66, 8.594, 18.605], [5.044, 8.495, 19.109], [10.359, 5.805, 20.346], [3.468, 0.597, 20.361], [3.528, 5.671, 22.432], [0.153, 0.389, 16.691], [8.793, 4.259, 22.917], [8.786, 5.634, 24.384], [1.827, 1.725, 19.873], [1.376, 9.239, 16.733], [8.795, 0.381, 24.394], [5.29, 0.382, 24.397], [5.287, 9.512, 22.924], [3.69, 5.683, 20.268], [3.536, 0.419, 22.44], [3.667, 9.993, 15.425], [0.042, 3.144, 22.635], [3.533, 6.922, 24.018], [1.79, 4.261, 22.921], [0.152, 0.658, 20.392], [0.041, 0.422, 22.436], [0.036, 8.396, 22.628], [5.293, 2.824, 24.444], [1.782, 8.074, 24.447], [0.256, 7.597, 19.614], [5.317, 4.441, 20.831], [5.494, 6.85, 20.11], [3.541, 1.674, 24.024], [10.198, 0.409, 14.692], [3.48, 10.025, 18.42], [9.032, 7.478, 17.327], [1.792, 2.824, 24.451], [5.287, 8.072, 24.446], [8.567, 10.237, 16.774], [5.901, 7.66, 14.773], [7.034, 6.924, 24.013], [8.841, 4.468, 20.718], [7.032, 5.67, 22.428], [6.901, 8.583, 16.466], [8.788, 9.512, 22.92], [0.042, 1.673, 24.024], [1.728, 4.983, 20.533], [5.114, 7.886, 17.145], [8.895, 8.637, 19.212], [7.044, 3.145, 22.63], [8.783, 8.074, 24.445], [8.48, 6.956, 20.233], [3.909, 4.482, 18.732], [1.785, 9.512, 22.921], [3.535, 8.395, 22.634], [1.808, 9.691, 20.686], [7.204, 2.008, 18.024], [1.786, 5.632, 24.394], [8.791, 2.824, 24.451], [9.317, 2.029, 20.071], [0.035, 6.926, 24.018], [1.52, 4.308, 15.258], [1.251, 6.739, 17.294], [2.556, 3.025, 13.25], [4.94, 9.639, 20.724], [1.967, 1.344, 16.673], [3.1, 3.31, 10.902], [9.033, 9.745, 20.804], [9.417, 9.612, 13.871], [0.366, 2.268, 12.291], [4.824, 3.561, 13.48], [7.315, 3.682, 13.492], [3.4, 7.664, 15.458], [7.446, 2.061, 15.211], [1.968, 3.616, 17.599], [7.332, 1.034, 16.542], [3.906, 4.44, 16.048], [10.056, 2.278, 17.39], [3.302, 5.698, 13.594], [3.315, 4.099, 14.48], [7.74, 6.064, 13.636], [3.551, 0.505, 16.788], [7.0, 8.775, 18.575]]}, "run_times": ["melt and quench of 2 cells with the learned potential PET-MAD, 64 runs (166 atoms): 2,563 to 6,130 s each on 4 vCPUs (AMD EPYC, Intel Xeon).", "r²SCAN relaxation, 128 runs (166 atoms): 280 to 3,673 s each on 16 vCPUs (AMD EPYC, Intel Xeon).", "HSE06 single point, 4 runs (166 atoms): 729 to 1,142 s each on 16 vCPUs (AMD EPYC)."]}